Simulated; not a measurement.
{"formula": "CaBiO2Br", "space_group": "P2_1/m", "property": "refractive index and optical absorption", "method": {"name": "r²SCAN by independent particles, moved to HSE06's gap, without excitons, local fields, phonons or spin–orbit coupling", "program": "dft", "known_error": "In our tests on 54 crystals with direct gaps over 1.2 eV, it missed the refractive index measured below the gap by 3% on average, while Abbe numbers were about a quarter too high, and absorption near the edge was often only half the measured."}, "notes": ["If p, d or f levels of Bi form a band edge, spin–orbit coupling mixes them, which can brighten a weak or forbidden transition, though not one that parity forbids, and can shrink the spread between polarisations.", "The onsets share the error of HSE06's gap. In our tests on 56 compounds of Tl, Pb or Bi, HSE06 without spin–orbit coupling missed the measured gap by 0.5 eV on average, and was usually too wide.", "Coordinates of k are in the reciprocal axes of the conventional cell.", "The remaining notes are on the crystal's structure and ground state.", "With spin–orbit coupling a gap in r²SCAN is usually too narrow, so it needn't be nearer the real one than the gap without."], "caution": "Some of these results are doubtful; see the notes after them.", "structure": {"cell": {"a": 6.757, "b": 4.131, "c": 7.803, "beta": 104.6}, "sites": [["Ca", "2e", 0.1619, 0.25, 0.4187], ["Bi", "2e", 0.1665, 0.25, 0.9055], ["O", "2e", 0.9761, 0.25, 0.1004], ["O", "2e", 0.9899, 0.25, 0.6432], ["Br", "2e", 0.5558, 0.25, 0.3074]], "relaxed_in": "r²SCAN", "starting_structure": "a calculated one, made by putting other elements into a structure from the Materials Project or the Crystallography Open Database and relaxing it with the learned potential PET-OMat"}, "values": {"refractive_index_at_long_wavelengths": 2.01, "electronic_permittivity": 4.02, "refractive_index_at_589_nm": 2.06, "refractive_index_at_589_nm_by_polarisation": {"nearly perpendicular to the bc plane": 2.0, "along b": 2.08, "at 6° from c": 2.11}, "birefringence_at_long_wavelengths": 0.098, "birefringence_at_589_nm": 0.109, "abbe_number": 25, "onset_of_direct_absorption_at_1_per_μm_eV": 4.88, "onset_above_band_gap_eV": 0.36, "onset_of_direct_absorption_at_10_per_μm_eV": 5.13, "direct_absorption_at_589_nm_per_μm": 0, "efficiency_of_an_ideal_solar_cell_0.5_μm_thick_by_direct_absorption_percent": 0.0}, "ground_state": {"method": "r²SCAN", "program": "dft", "energy_above_hull_meV_per_atom": 0, "magnetic_order": "none"}, "notes_on_the_results": {"notes": ["Every transition is moved up by 0.61 eV, which makes the least direct gap 4.87 eV, as in HSE06. The band gap in HSE06 is 4.51 eV, and without phonons nothing is absorbed between the two.", "The transition across r²SCAN's least direct gap, at a point near k = (0.31, 0, 0.19), is weak: its Kane energy 2|p|²/m is 0.46 eV, as a mean over polarisations. The first transition at that point whose mean Kane energy is 1 eV or more lies 0.61 eV higher.", "Some polarisation reaches 1 per μm at 4.87 eV, and at 4.98 eV all of them do, a spread of 0.11 eV. The first polarisation lies at 14° from a and the last along b, 90° apart.", "Up to 12 eV, the mean ε₂, smoothed by 0.1 eV, has a peak of 6.1 at 6.6 eV.", "Spin–orbit coupling, which is left out, narrows the least direct gap by 0.34 eV, and may move the onsets by as much.", "The remaining notes are on the crystal's structure and ground state.", "Without spin–orbit coupling, a wide gap in r²SCAN of an oxide of Bi is typically within about 10% of the measured edge of absorption."]}, "run_times": {"this_property": ["HSE06 single point with band energies (10 atoms, 45 k-points, bands at 11 k-points): 10 s on 16 vCPUs (AMD EPYC).", "r²SCAN single point with independent-particle optics (10 atoms, 80 k-points, 95 bands, k·p interpolation between the k-points): 75 s on 4 vCPUs (Intel Xeon).", "r²SCAN single point with independent-particle optics (10 atoms, 80 k-points, 1 k-point for the optics, 32 empty bands): 27 s on 4 vCPUs (Intel Xeon).", "Together these used 9.5 vCPU-minutes."]}}